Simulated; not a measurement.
{"formula": "La3Ru2Zn9", "space_group": "Immm", "property": "plasma frequency and Fermi velocity", "method": {"name": "r²SCAN", "program": "The DFT code and BoltzTraP2 26.3.1", "known_error": "In our tests on 28 metals, its plasma frequencies missed the measured ones by 13% in the median and were mostly too high, most of all in the magnets Fe and FeSn, at 1.7 and 2.6 times the measured."}, "notes": ["BoltzTraP2 interpolated the bands from 2392 irreducible k-points. The sums over the Fermi surface are at 300 K, without spin–orbit coupling. The plasma frequency is Drude's, unscreened. All electrons are taken to have one mean free path λ, which isn't calculated. Correlations that make electrons heavier are left out."], "structure": {"cell": {"a": 4.44, "b": 9.652, "c": 12.299}, "sites": [["La", "2a", 0, 0, 0], ["La", "4i", 0, 0, 0.3027], ["Ru", "4h", 0, 0.1634, 0.5], ["Zn", "2d", 0.5, 0, 0.5], ["Zn", "8l", 0, 0.2828, 0.1163], ["Zn", "8l", 0, 0.3465, 0.3453]], "relaxed_in": "r²SCAN", "starting_structure": "a calculated one from the Alexandria database"}, "values": {"plasma_frequency_eV": 3.16, "rms_fermi_velocity_1e5_m_per_s": 3.45, "resistivity_times_mean_free_path_1e-16_ohm_m2": 18.9, "lowest_plasma_frequency_eV": 2.91, "highest_plasma_frequency_eV": 3.5, "resistivity_times_mean_free_path_along_best_axis_1e-16_ohm_m2": 15.2, "resistivity_times_mean_free_path_along_worst_axis_1e-16_ohm_m2": 21.8}, "ground_state": {"method": "r²SCAN", "program": "dft", "energy_above_hull_meV_per_atom": 52, "magnetic_order": "none"}, "notes_on_the_results": {"notes": ["The plasma frequency is 3.50 eV along a, 3.04 along c and 2.91 along b, with a root mean square of 3.16. On their own k-mesh, these sums have 0.60 states per eV and atom at the Fermi level.", "The resistivity times λ is 15.2 × 10⁻¹⁶ Ω m² along a, 21.2 along b and 21.8 along c, with a harmonic mean of 18.9."]}, "run_times": {"this_property": ["r²SCAN single point with band energies, 10 runs (14 atoms, 160 k-points): from 10 s (bands at 54 k-points) to 72 s (bands at 1,196 k-points) on 16 vCPUs (AMD EPYC), summing to 5.9 min.", "BoltzTraP2, band interpolation and Boltzmann transport, 5 runs (14 atoms): from 2 s (7 bands, 54 irreducible k-points) to 28 s (8 bands, 2,392 irreducible k-points) on 4 vCPUs (Intel Xeon), summing to 42 s.", "Together these used 97 vCPU-minutes."]}}